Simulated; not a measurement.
{"formula": "ScZr2AlN", "space_group": "P4/mmm", "property": "optical response and colour of a metal", "method": {"name": "r²SCAN", "program": "dft", "known_error": "In our tests on 21 metals, its reflectance near 633 nm missed the measured one by 4 percentage points in the median, but by 19 to 28 in copper, TiN and AuAl₂, and in an earlier test by 38 in VN."}, "notes": ["The spectrum is that of independent particles, without local fields or spin–orbit coupling. The free electrons' damping isn't calculated, but taken as 0.1 eV. The transitions between bands are smeared by 0.1 eV, and their lifetimes, which would smooth peaks and dips, are left out.", "A reflectance is a flat surface's at normal incidence, and the colour is that of its mirror reflection in daylight. They and ε are means over polarisations. The film is free-standing and has that mean ε, and the sunlight is AM1.5G. The sphere is far smaller than the wavelength, and a value for a range is a mean over photon energy.", "The lowest plasmon is taken as the first energy at which ε₁ rises through zero with an ε₂ under 2, or under 5 if that zero is sharp. The strongest peak of energy loss can lie far higher. Over 8 eV ε₁ often grazes zero, so the plasmon can be many eV wide, and another zero could have counted. Its energy hasn't been tested against measurement."], "structure": {"cell": {"a": 4.464, "c": 4.362}, "sites": [["Sc", "1a", 0, 0, 0], ["Zr", "2e", 0, 0.5, 0.5], ["Al", "1c", 0.5, 0.5, 0], ["N", "1b", 0, 0, 0.5]], "relaxed_in": "r²SCAN", "starting_structure": "a calculated one from the Alexandria database"}, "values": {"unscreened_plasma_energy_of_free_electrons_eV": 3.72, "least_unscreened_plasma_energy_over_polarisations_eV": 3.57, "polarisation_of_plasmon_and_onset": "along c", "lowest_plasmon_eV": 13.24, "interband_onset_eV": null, "reflectance_percent": {"450 nm": 57, "550 nm": 52, "633 nm": 46, "650 nm": 45}, "permittivity_at_633_nm": {"ε1": 14, "ε2": 16}, "interband_ε2": {"0.5 eV": 20, "0.75 eV": 21, "1 eV": 22, "1.25 eV": 16, "1.5 eV": 13, "2 eV": 17, "3 eV": 16, "5 eV": 5.9}, "colour_CIELAB": {"L*": 77, "a*": -4, "b*": -5, "C*": 7}, "sunlight_absorbed_by_an_opaque_piece_percent": 49, "daylight_through_a_10_nm_film_percent": 18, "width_of_hyperbolic_range_eV": 0.0, "absorption_of_a_small_sphere_in_water_um2_per_um3": {"400 to 700 nm": 11, "700 to 1350 nm": 6.2}, "mean_interband_ε2_from_800_to_2500_nm": 19}, "ground_state": {"method": "r²SCAN", "program": "dft", "energy_above_hull_meV_per_atom": 80, "magnetic_order": "none"}, "notes_on_the_results": {"notes": ["The free electrons' plasma energy is 3.72 eV (3.6 across c and 4.0 along c). The plasmon is given for light polarised along c, where the crystal conducts best. That polarisation's ε₁ first rises through zero at 0.90 eV, but with an ε₂ of 14 that is too damped to count as a plasmon. The lowest zero that is sharp, or has little loss, is the plasmon at 13.24 eV.", "Up to 8 eV, the mean ε₂ of the transitions between bands has local peaks of 28 at 2.4 eV and 9.5 at 6.4 eV. For light polarised along c, the ε₂ of the transitions between bands is already over 1 at 0.3 eV, the lowest energy that is looked at, so no onset is given. A clear window, in which it stays under 1 just above the plasmon, is looked for only where the plasmon lies under 5 eV.", "At 633 nm, depending on the polarisation, it reflects 45% across c and 48% along c, a contrast of 3 points.", "The absorption of a small sphere of it in water has no strong, clear peak between 0.5 and 5 eV, but rises to 82 μm² per μm³ by 5 eV. The sphere's plasmon needs ε₁ near −3.5 and a small ε₂.", "From 2.78 eV to 3.22 eV, ε₁ is negative for one polarisation and positive for another, and that is the widest of several such stretches. But to count as hyperbolic it has to be larger in size than ε₂ in both, and no such range is 0.05 eV wide. Within that stretch it comes nearest at 3.12 eV, where ε is −5.0 + 13i across c and 3.4 + 19i along c."]}, "run_times": {"this_property": ["r²SCAN single point with independent-particle optics (5 atoms, 686 k-points, 65 bands, k·p interpolation between the k-points): 32 s on 4 vCPUs (AMD EPYC)."]}}